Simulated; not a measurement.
{"material": "amorphous Al₆₅Ge₂₂P₈Si₅ oxide", "family": "silicate glasses and oxynitrides", "design": {"base": "Al", "second": "Si", "second_percent": 5, "third": "P", "third_percent": 8, "fourth": "Ge", "fourth_percent": 22, "nitrogen": 0}, "nominal_atomic_percent": {"Al": 23.94, "Ge": 8.1, "O": 63.17, "P": 2.95, "Si": 1.84}, "method": "One cell of this glass, which learned potentials quenched from the melt and DFT then relaxed. One cell's values scatter about the glass's. Springs kept the hot anions from pairing. So fast a quench leaves more disorder than a real glass has, and the composition may really crystallise or unmix. VASP then calculated the cells in r²SCAN+rVV10 at one k-point, without spin. A cell counts as relaxed if no force is over 0.15 eV/Å. A learned potential proposes how the ions follow a strain or a field, and directions in which it slides are pinned. That can leave one cell's modulus a fifth too high. The moduli are Voigt's averages, an upper bound. Neighbours are counted within 1.32 times the cation's usual distance to its three nearest anions, and their means are over the cations. The mean bond length averages each kind of bond's median. The formation energy is from the elements' crystals and molecules, whose runs had their own cutoff and k-meshes, with no correction. The electrons' responses are plain r²SCAN's. The spectrum is of independent electrons on a finer mesh, with the empty bands raised by HSE06's shift. Tauc's line is fitted where α is 30,000 to 100,000 per cm, and no gap is given where it ends well below the cells' lowest transitions. The index is at 633 nm, from ε∞ in a finite field, with that spectrum's dispersion.", "check_against_measurements": {"summary": "Against measurements on dense films and bulk glasses of oxides and oxynitrides, this method's mean error, and its root-mean-square error in a change, were: density 1% low and 5% (45 cases); Young's modulus 18% low and 21% (29 cases); index 1% high and 3% (34 cases); dielectric constant κ 3% low and 37% (76 cases); Tauc gap 13% low and 23% (31 cases, and 1 with no value). Over amorphous materials of all sorts, they were 1% high and 2% for 50 bond lengths, and 1% high and 13% for 53 coordination numbers. No formation energy or thermal conductivity was compared.", "properties": {"density": {"bar": "met", "least_change_taken_as_resolved": "12%"}, "Young's modulus": {"bar": "missed, with an error in a change of 21% (23% among films), against a bar of 11% and 64% for predicting no change", "least_change_taken_as_resolved": "26%"}, "refractive index": {"bar": "missed, with an error in a change of 4.1% among films, against a bar of 3.5% and 19% for predicting no change", "least_change_taken_as_resolved": "7%"}, "dielectric constant κ": {"bar": "missed, with an error in a change of 37% (45% among films), against a bar of 15% and 90% for predicting no change", "least_change_taken_as_resolved": "45%"}, "Tauc gap": {"bar": "missed, with an error in a change of 23%, against a bar of 9% and 39% for predicting no change", "least_change_taken_as_resolved": "26%"}, "mean bond length": {"bar": "missed, with an error in a change of 2.7% among films, against a bar of 2% and 22% for predicting no change", "least_change_taken_as_resolved": "4%"}, "mean coordination number": {"bar": "missed, with an error in a change of 13% (15% among films), against a bar of 10% and 69% for predicting no change", "least_change_taken_as_resolved": "17%"}}}, "atoms_in_the_cell": {"Al": 25, "Ge": 9, "O": 65, "P": 3, "Si": 1}, "density_g_per_cm3": 3.445, "youngs_modulus_gpa": 117.274, "mean_coordination": 4.5, "mean_bond_length_angstrom": 1.783, "formation_energy_ev_per_atom": -2.726, "bulk_modulus_gpa": 78.972, "shear_modulus_gpa": 46.816, "failures": [], "structure_from_the_learned_potential": {"cubic_cell_side_angstrom": 10.614, "positions_angstrom": {"Al": [[8.978, 7.23, 0.028], [4.815, 3.224, 9.56], [6.323, 5.683, 9.492], [10.252, 4.781, 7.211], [8.968, 9.238, 2.399], [8.661, 3.8, 9.254], [0.998, 7.593, 5.573], [2.39, 10.594, 6.123], [0.292, 3.143, 1.9], [7.424, 9.214, 6.862], [1.092, 6.431, 1.107], [2.608, 2.08, 4.302], [0.438, 1.292, 9.737], [2.221, 5.234, 3.258], [4.675, 6.409, 6.801], [4.533, 1.202, 6.87], [5.801, 7.647, 0.762], [3.223, 8.57, 7.753], [3.067, 0.879, 9.138], [7.354, 5.801, 6.69], [4.891, 3.668, 2.929], [4.058, 7.095, 2.739], [9.496, 7.785, 7.557], [1.679, 3.986, 9.021], [10.574, 9.26, 10.292]], "Ge": [[3.32, 6.239, 9.495], [2.484, 4.82, 5.882], [2.826, 9.196, 0.401], [7.994, 0.685, 9.147], [3.969, 1.191, 1.396], [9.31, 2.653, 4.608], [7.958, 4.053, 1.948], [1.182, 0.305, 2.868], [10.294, 10.302, 5.751]], "O": [[10.522, 6.66, 6.689], [9.182, 9.508, 6.872], [2.576, 10.606, 1.796], [6.77, 6.429, 5.049], [1.495, 4.507, 7.247], [10.011, 6.299, 0.967], [7.095, 0.975, 0.073], [6.961, 4.082, 6.314], [9.661, 0.138, 9.527], [8.049, 5.446, 2.973], [10.476, 3.984, 8.875], [2.119, 8.708, 6.39], [5.497, 0.51, 1.986], [4.334, 10.354, 5.495], [6.534, 9.303, 5.326], [3.214, 6.698, 7.76], [4.013, 5.213, 2.942], [8.223, 8.01, 3.348], [3.24, 8.234, 9.501], [3.761, 2.214, 2.911], [4.12, 8.271, 1.342], [2.066, 0.238, 4.371], [6.985, 10.238, 8.201], [1.444, 10.371, 9.859], [5.951, 6.987, 2.452], [9.929, 3.797, 5.72], [7.809, 10.577, 2.282], [6.335, 3.497, 1.989], [8.582, 5.166, 7.925], [0.057, 8.865, 4.809], [5.967, 6.036, 7.829], [9.925, 7.914, 9.209], [9.669, 0.926, 4.675], [1.17, 4.64, 1.993], [0.815, 0.422, 6.801], [0.203, 2.12, 0.571], [5.297, 3.288, 4.588], [2.258, 6.848, 2.47], [3.382, 10.408, 7.733], [1.113, 2.058, 3.094], [6.097, 1.739, 6.347], [3.534, 4.414, 9.071], [8.676, 4.008, 0.397], [7.825, 7.529, 7.174], [8.389, 2.226, 8.53], [4.484, 1.859, 8.511], [4.884, 6.348, 10.355], [6.465, 9.257, 0.575], [9.128, 8.834, 0.704], [3.902, 0.033, 10.487], [1.776, 5.716, 10.142], [4.089, 2.633, 0.44], [2.21, 3.815, 4.473], [3.105, 1.777, 6.0], [1.836, 2.177, 9.05], [4.158, 5.09, 5.893], [1.826, 6.184, 4.893], [10.509, 10.033, 2.33], [9.355, 3.158, 2.854], [6.402, 3.974, 9.556], [7.27, 6.806, 10.466], [4.416, 8.189, 4.202], [4.785, 8.219, 6.657], [1.273, 8.29, 0.586], [7.574, 2.473, 4.527]], "P": [[6.731, 10.604, 1.223], [6.456, 2.945, 5.485], [5.035, 9.023, 5.293]], "Si": [[7.251, 6.746, 3.519]]}}, "structure_relaxed_by_dft": {"cubic_cell_side_angstrom": 10.626, "positions_angstrom": {"Al": [[8.989, 7.23, 0.03], [4.823, 3.23, 9.569], [6.329, 5.699, 9.497], [10.269, 4.78, 7.227], [8.976, 9.241, 2.396], [8.663, 3.804, 9.265], [1.008, 7.598, 5.582], [2.4, 10.609, 6.128], [0.292, 3.15, 1.901], [7.437, 9.218, 6.865], [1.088, 6.437, 1.114], [2.606, 2.089, 4.305], [0.443, 1.282, 9.756], [2.222, 5.249, 3.268], [4.692, 6.425, 6.792], [4.543, 1.214, 6.871], [5.802, 7.653, 0.762], [3.229, 8.582, 7.762], [3.077, 0.882, 9.146], [7.364, 5.81, 6.697], [4.894, 3.68, 2.927], [4.06, 7.113, 2.742], [9.512, 7.783, 7.569], [1.678, 3.983, 9.035], [10.586, 9.264, 10.308]], "Ge": [[3.32, 6.247, 9.5], [2.493, 4.82, 5.899], [2.824, 9.208, 0.403], [8.002, 0.681, 9.158], [3.97, 1.196, 1.397], [9.336, 2.658, 4.611], [7.961, 4.058, 1.951], [1.175, 0.31, 2.873], [10.314, 10.309, 5.763]], "O": [[10.546, 6.663, 6.702], [9.2, 9.507, 6.881], [2.578, 10.617, 1.806], [6.752, 6.45, 5.066], [1.496, 4.508, 7.263], [10.017, 6.308, 0.987], [7.091, 0.964, 0.071], [6.982, 4.099, 6.305], [9.671, 0.135, 9.549], [8.037, 5.431, 3.015], [10.484, 3.983, 8.891], [2.126, 8.721, 6.394], [5.505, 0.516, 1.986], [4.342, 10.374, 5.507], [6.542, 9.322, 5.334], [3.227, 6.71, 7.757], [4.016, 5.228, 2.948], [8.228, 8.012, 3.349], [3.234, 8.242, 9.505], [3.765, 2.221, 2.916], [4.121, 8.277, 1.339], [2.062, 0.247, 4.38], [6.993, 10.251, 8.197], [1.441, 10.373, 9.87], [5.953, 6.993, 2.454], [9.953, 3.812, 5.722], [7.817, 10.579, 2.277], [6.331, 3.511, 1.975], [8.594, 5.172, 7.936], [0.062, 8.866, 4.818], [5.976, 6.049, 7.833], [9.94, 7.914, 9.222], [9.683, 0.924, 4.689], [1.166, 4.649, 2.008], [0.825, 0.422, 6.816], [0.231, 2.101, 0.588], [5.327, 3.315, 4.578], [2.259, 6.861, 2.471], [3.385, 10.421, 7.741], [1.105, 2.068, 3.109], [6.1, 1.766, 6.345], [3.535, 4.419, 9.084], [8.691, 4.004, 0.399], [7.84, 7.534, 7.175], [8.392, 2.228, 8.541], [4.49, 1.867, 8.514], [4.892, 6.366, 10.357], [6.465, 9.263, 0.586], [9.135, 8.837, 0.701], [3.903, 0.039, 10.499], [1.776, 5.719, 10.163], [4.091, 2.64, 0.434], [2.221, 3.824, 4.477], [3.111, 1.783, 6.001], [1.835, 2.172, 9.066], [4.172, 5.082, 5.916], [1.843, 6.194, 4.904], [10.522, 10.031, 2.337], [9.369, 3.167, 2.856], [6.412, 3.986, 9.556], [7.279, 6.814, 10.476], [4.43, 8.218, 4.202], [4.789, 8.237, 6.658], [1.269, 8.295, 0.588], [7.596, 2.475, 4.536]], "P": [[6.734, 10.611, 1.225], [6.474, 2.962, 5.479], [5.044, 9.046, 5.299]], "Si": [[7.245, 6.753, 3.53]]}}, "run_times": ["melt and quench on the learned potential PET-MAD-S 1.6 (with VASP's single points, to correct its pressure), 6 runs (98 to 103 atoms): 6,752 to 8,103 s each on 4 vCPUs (AMD EPYC).", "r²SCAN+rVV10 relaxation in VASP, 6 runs (98 to 103 atoms): 412 to 1,171 s each on 16 vCPUs (AMD EPYC, Intel Xeon).", "r²SCAN response to a field in VASP, 4 runs (98 to 103 atoms): 1,209 to 1,532 s each on 16 vCPUs (AMD EPYC, Intel Xeon).", "r²SCAN+rVV10 force constants in VASP, 4 runs (98 to 103 atoms): 884 to 2,025 s each on 16 vCPUs (AMD EPYC, Intel Xeon).", "r²SCAN+rVV10 elastic constants in VASP, 6 runs (98 to 103 atoms): 1,394 to 1,839 s each on 16 vCPUs (AMD EPYC, Intel Xeon).", "HSE06 levels in VASP, 4 runs (98 to 103 atoms): 186 to 255 s each on 16 vCPUs (AMD EPYC).", "r²SCAN optical spectrum in VASP, 4 runs (98 to 103 atoms): 450 to 914 s each on 16 vCPUs (AMD EPYC, Intel Xeon)."]}